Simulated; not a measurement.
{"formula": "MgZn2(AsO4)2", "space_group": "P2_1/c", "property": "doping limits", "method": {"name": "r²SCAN supercells of the charged native defects, at one k-point, corrected for their size, and set against HSE06's band edges", "program": "VASP 6.6.1, with our DFT code for the band edges and the permittivity, and pydefect 0.10.1 for the correction", "known_error": "Where two crystals' limits differed by 0.75 eV or more, the one with the lower value had reached the higher measured carrier density in 26 of 26 p-type pairs, mostly against three oxides, and 36 of 47 n-type ones, and in wide gaps the limits can be too hopeful by 0.7 eV or more."}, "notes": ["The limits are from vacancies of Mg, Zn, As and O; the vacancy of a whole AsO₄ ion; interstitial Mg, Zn, As and O; the antisites O on Mg, O on Zn, O on As, Mg on O, Zn on O, As on O, As on Mg, As on Zn, Mg on As and Zn on As. Of the sites of O, only three were calculated. Net charges are in brackets, with any spin. With its electrons paired, each is taken at its usual charges, or, if it has none, at growing charges of both signs, up to one that is too great for it, and beyond 4 only as far as its ions' full charges lead. Unpaired electrons are tried where one of those states has a level for them. A listed state needn't be the defect's stable one anywhere in the gap, and at a high charge may include carriers that the host traps beside it. No molecular ion was calculated as an interstitial. The supercell has 78 atoms, and its images lie 9.9 Å apart. There, at one mean-value k-point, away from Γ, VASP relaxed 183 defect structures with PBEsol, and then, with r²SCAN, each defect's best at each charge that it held. A relaxation stops, often at its first step in the second functional, once it is predicted to gain under 4 meV more in the first or 8 meV in the second, and that gain is counted. One that runs out of steps may have up to 50 meV left. The size correction (after Kumagai and Oba) uses a static permittivity of 6.4 to 8.3 by axis.", "A limit is the Fermi level at which the first of these native defects costs nothing, and says nothing of whether a dopant dissolves or is shallow.", "The remaining notes are on the crystal's structure and ground state.", "The gap in r²SCAN is typically 20 to 30% too narrow, by our tests."], "caution": "Some of these results are doubtful; see the notes after them.", "values": {"host_band_gap_eV": 4.89, "p_type_limit_above_valence_band_eV": null, "n_type_limit_below_conduction_band_eV": 0.61, "growth_for_these_limits": "the best for each doping", "are_only_lower_bounds": true}, "structure": {"cell": {"a": 5.296, "b": 8.401, "c": 8.871, "beta": 119.76}, "sites": [["Mg", "2a", 0, 0, 0], ["Zn", "4e", 0.0175, 0.1388, 0.6127], ["As", "4e", 0.3536, 0.6939, 0.3062], ["O", "4e", 0.1762, 0.6278, 0.7436], ["O", "4e", 0.2132, 0.5668, 0.1357], ["O", "4e", 0.2753, 0.6365, 0.4595], ["O", "4e", 0.2847, 0.1982, 0.1155]], "relaxed_in": "r²SCAN", "starting_structure": "a calculated one from the Materials Project"}, "ground_state": {"method": "r²SCAN", "program": "our DFT code", "energy_above_hull_meV_per_atom": 0, "magnetic_order": "none"}, "notes_on_the_results": {"notes": ["Aligned by the mean electrostatic potential, HSE06's valence-band top lies 0.90 eV below r²SCAN's, and its conduction-band bottom 0.44 eV above r²SCAN's, whose gap is 3.55 eV with the supercell's settings. The chemical potentials are bounded by the crystal's competing phases, calculated in our DFT code with r²SCAN at 0 K, and by O₂ at 1000 K and 1 bar, with free energies from CODATA and the NIST-JANAF tables. Any lower form of its own formula is ignored.", "p-type limit: not settled, since the atoms didn't settle around one form of Mg on O (4+) and one form of Zn on O (4+), which might pin first. The structures that did settle put it at 1.37 eV or more, counted from the valence-band top into the gap. With the Fermi level at that value, the O vacancy (2+) and interstitial Zn (2+) cost nothing. This is with chemical potentials, counted from the elements at 0 K, of −5.18 eV for Mg, −2.18 eV for Zn, −2.35 eV for As and −1.10 eV for O, in equilibrium with O₂ gas at 1000 K and 1 bar and solid Mg₃(AsO₄)₂ from the Materials Project.", "In that growth, with the Fermi level at the valence-band top, the formation energies, in the order in which the donors would pin it, are −2.73 eV for the O vacancy (2+), −2.73 eV for interstitial Zn (2+), −2.63 eV for interstitial Mg (2+), −4.41 eV for Zn on O (4+), −4.17 eV for Mg on O (4+), −2.84 eV for the AsO₄ vacancy (3+), −2.52 eV for interstitial As (3+), −2.46 eV for As on Zn (3+), −2.41 eV for Mg on O (3+, spin 1/2), −2.31 eV for Zn on O (3+, spin 1/2), −2.30 eV for As on Mg (3+), −1.50 eV for Mg on O (2+), −1.41 eV for Zn on O (2+), −2.69 eV for As on O (5+), −1.05 eV for As on Zn (2+, spin 1/2), −1.47 eV for As on O (3+), −0.86 eV for As on Mg (2+, spin 1/2), −1.63 eV for As on O (4+, spin 1/2), 0.07 eV for As on Zn (+), 0.28 eV for the O vacancy (+, spin 1/2), 0.35 eV for As on Mg (+), 0.73 eV for As on O (2+, spin 1/2), 0.84 eV for interstitial As (2+, spin 1/2), 0.68 eV for interstitial Zn (+, spin 1/2), 4.92 eV for O on Mg (3+, spin 1/2), 2.11 eV for interstitial Mg (+, spin 1/2), 2.37 eV for Zn on O (+, spin 1/2), 2.99 eV for As on O (+), 6.04 eV for O on Mg (2+), 3.25 eV for Mg on O (+, spin 1/2), 7.40 eV for O on As (2+, spin 1/2), 6.06 eV for O on Zn (+, spin 1/2), 6.93 eV for O on Mg (+, spin 1/2) and 7.04 eV for O on As (+). Where a defect costs more at a greater charge, by these energies it never takes that charge with the Fermi level in the gap. For a lower form of As on O (5+) there is only a rough estimate from PBEsol, by which it would pin the Fermi level later. Around the O vacancy (2+), one As atom nearby moves 1.1 Å away from the site, and then has 4 O at 1.67 to 1.84 Å.", "n-type limit: 0.61 eV, counted from the conduction-band bottom into the gap. With the Fermi level there, the Zn vacancy (2−) costs nothing. This is in the growth that favours n-type doping most, with chemical potentials, counted from the elements at 0 K, of −4.60 eV for Mg, −1.60 eV for Zn, −0.92 eV for As and −1.67 eV for O, in equilibrium with solid Mg₃(AsO₄)₂ from the Materials Project, solid ZnO from the Materials Project and solid Zn₃As₂O₆ from the Materials Project.", "In that growth, with the Fermi level at the conduction-band bottom, the formation energies, in the order in which the acceptors would pin it, are −1.22 eV for the Zn vacancy (2−), −0.22 eV for the Mg vacancy (2−), −0.15 eV for interstitial O (2−), 0.58 eV for O on Zn (4−), 1.09 eV for Zn on As (3−), 1.48 eV for Mg on As (3−), 1.72 eV for O on Zn (3−, spin 1/2), 3.40 eV for Mg on O (4−), 3.53 eV for O on Mg (4−), 5.54 eV for O on As (5−), 4.52 eV for O on As (4−, spin 1/2), 2.29 eV for Zn on As (2−, spin 1/2), 2.38 eV for O on Zn (2−), 3.71 eV for O on Mg (3−, spin 1/2), 3.77 eV for Mg on O (3−, spin 1/2), 5.08 eV for Zn on O (4−), 2.76 eV for Mg on As (2−, spin 1/2), 4.22 eV for As on O (3−), 4.39 eV for Zn on O (3−, spin 1/2), 1.67 eV for interstitial O (−, spin 1/2), 3.37 eV for O on Mg (2−), 3.47 eV for Mg on O (2−), 3.53 eV for Zn on O (2−), 5.46 eV for O on As (3−), 3.65 eV for As on O (2−, spin 1/2), 1.91 eV for the Zn vacancy (−, spin 1/2), 3.00 eV for As on O (−), 6.89 eV for O on As (2−, spin 1/2), 3.70 eV for the Mg vacancy (−, spin 1/2), 4.41 eV for O on Zn (−, spin 1/2), 4.43 eV for Zn on O (−, spin 1/2), 4.60 eV for Mg on O (−, spin 1/2), 5.32 eV for O on Mg (−, spin 1/2) and 8.70 eV for O on As (−, spin 1). Where a defect costs more at a greater charge, by these energies it never takes that charge with the Fermi level in the gap. For the As vacancy (5−), a lower form of O on As (5−), O on As (7−) and a lower form of Mg on O (4−) there is only a rough estimate from PBEsol, by which each would pin the Fermi level later. Around the Zn vacancy (2−), its 5 nearest O (at first 1.96 to 2.32 Å away) move by up to 0.2 Å outwards.", "HSE06 often falls short in a gap this wide. DD-RSH-CAM, a hybrid whose exact exchange follows the crystal's screening in r²SCAN, puts the band edges 7.4 eV apart, by our DFT code and without spin–orbit coupling. In oxides that is often 0.5 eV or more too wide. With its edges in place of HSE06's, the same defects would give an n-type limit of 1.33 eV. That can't be trusted across so large a difference, but the limits from HSE06 are probably too hopeful.", "Interstitial As (5+), interstitial As (4+), O on Mg (4+), O on Zn (2+), O on As (3+), As on O (7+) and As on O (6+) are left out, since each doesn't hold that charge here, and takes electrons from the valence band or from distant atoms. Whether a defect holds a charge was tested only in PBEsol or r²SCAN, so a state that is left out might be held with the Fermi level between r²SCAN's band edge and HSE06's. A hole or an electron in a wide orbital that is made of a band's own states is taken to move with that band's edge from r²SCAN to HSE06. The formation energies above include that change, which is 0.44 eV for interstitial Mg (+, spin 1/2), 0.90 eV for O on Mg (3+, spin 1/2), 0.90 eV for O on Mg (+, spin 1/2), 0.90 eV for O on Zn (+, spin 1/2), 0.90 eV for O on As (2+, spin 1/2), 0.44 eV for Mg on O (+, spin 1/2) and 0.90 eV for the Mg vacancy (−, spin 1/2)."]}, "run_times": {"this_property": ["Our DFT code, r²SCAN single point (26 atoms, 36 k-points): 28 s on 4 vCPUs (Intel Xeon).", "Our DFT code, HSE06 single point with band energies (26 atoms, 20 k-points, bands at 4 k-points): 2.4 min on 16 vCPUs (Intel Xeon).", "Our DFT code, r²SCAN single point with band energies (26 atoms, 60 k-points, bands at 4 k-points): 6 s on 16 vCPUs (AMD EPYC).", "Our DFT code, r²SCAN DFPT Γ-point phonons, permittivity and Born charges with their ground state (26 atoms, 36 k-points, further k-points of its own for the field's response): 1.9 min on 16 vCPUs (Intel Xeon).", "pydefect, finite-size charge corrections, 254 runs: 2 to 6 s each on 4 vCPUs, summing to 10 min.", "Our DFT code, r²SCAN DFPT permittivity and Born charges with their ground state (26 atoms, 36 k-points, further k-points of its own for the field's response): 51 s on 4 vCPUs (AMD EPYC).", "Our DFT code, RPA@r²SCAN dielectric matrix at one q-point with its ground state (26 atoms, 2 k-points, 1,429 empty bands, 150 eV screening cutoff): 22 s on 16 vCPUs (AMD EPYC).", "Our DFT code, DD-RSH-CAM single point (26 atoms, 20 k-points): 50 s on 16 vCPUs (AMD EPYC).", "Our DFT code, DD-RSH-CAM's screened stand-in single point with band energies (26 atoms, 20 k-points, bands at 4 k-points): 99 s on 16 vCPUs (AMD EPYC).", "Its runs, timed or not, include those on the perfect crystal, and any on an element, but not those behind its hull of competing phases."]}}